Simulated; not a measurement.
{"formula": "MgSiO3", "space_group": "Pbca", "property": "infrared spectrum", "method": {"name": "r²SCAN, from the harmonic vibrations at Γ and the Born charges", "program": "dft", "known_error": "In our tests of r²SCAN on 200 measured infrared and Raman lines of 41 crystals, half of the frequencies were within 1.6% and nine in ten within 7%, soft ones worst, but no intensity was compared with a measurement."}, "notes": ["By symmetry, the optical modes are 30Ag + 30B1g + 30B2g + 30B3g, seen in Raman spectra alone; 29B1u + 29B2u + 29B3u, seen in infrared spectra alone; and 30Au, seen in neither.", "Only a few kinds of bond are examined in naming a mode's motion, so it may also stretch others.", "The lines are at their harmonic, transverse frequencies. Stability away from Γ wasn't calculated. Intensities are areas, averaged over directions and for a mole of the formula as it's written. A relative one has the largest as 100, and is null where symmetry forbids the line. Brackets give the direction of the field that is absorbed. Only the main shares of the kinetic energy are given.", "The remaining notes are on the crystal's structure and ground state.", "The gap in r²SCAN is typically 20 to 30% too narrow, by our tests."], "structure": {"cell": {"a": 5.174, "b": 18.238, "c": 8.811}, "sites": [["Mg", "8c", 0.1359, 0.1241, 0.1543], ["Mg", "8c", 0.143, 0.1232, 0.5128], ["Si", "8c", 0.0497, 0.7284, 0.6582], ["Si", "8c", 0.2004, 0.0265, 0.8373], ["O", "8c", 0.0327, 0.6833, 0.1596], ["O", "8c", 0.0412, 0.6889, 0.4973], ["O", "8c", 0.1062, 0.5525, 0.6939], ["O", "8c", 0.1674, 0.1969, 0.7213], ["O", "8c", 0.1882, 0.5674, 0.9827], ["O", "8c", 0.1987, 0.5623, 0.3402]], "relaxed_in": "r²SCAN", "starting_structure": "a measured one from the Crystallography Open Database"}, "values": {"infrared_active_lines": 87, "strongest_line_cm-1": 935, "its_intensity_km_per_mol": 442, "total_intensity_km_per_mol": 3406, "highest_polar_longitudinal_frequency_cm-1": 1152, "lines": [{"frequency_cm-1": 84, "symmetry": "Ag", "relative_intensity": null, "raman_active": true, "kinetic_energy": "O 47%, Mg 28%, Si 26%"}, {"frequency_cm-1": 84, "symmetry": "B2g", "relative_intensity": null, "raman_active": true, "kinetic_energy": "O 49%, Si 28%, Mg 23%"}, {"frequency_cm-1": 85, "symmetry": "Au", "relative_intensity": null, "raman_active": false, "kinetic_energy": "O 51%, Si 29%, Mg 20%"}, {"frequency_cm-1": 89, "symmetry": "B2u (∥ b)", "relative_intensity": 0, "raman_active": false, "kinetic_energy": "O 50%, Si 28%, Mg 23%"}, {"frequency_cm-1": 116, "symmetry": "B1u (∥ c)", "relative_intensity": 0, "raman_active": false, "kinetic_energy": "O 60%, Si 25%, Mg 16%"}, {"frequency_cm-1": 117, "symmetry": "B1g", "relative_intensity": null, "raman_active": true, "kinetic_energy": "O 49%, Si 31%, Mg 21%"}, {"frequency_cm-1": 135, "symmetry": "Ag", "relative_intensity": null, "raman_active": true, "kinetic_energy": "O 54%, Si 40%"}, {"frequency_cm-1": 139, "symmetry": "B3u (∥ a)", "relative_intensity": 0, "raman_active": false, "kinetic_energy": "O 64%, Si 30%"}, {"frequency_cm-1": 147, "symmetry": "B3u (∥ a)", "relative_intensity": 0, "raman_active": false, "kinetic_energy": "O 48%, Mg 26%, Si 26%"}, {"frequency_cm-1": 147, "symmetry": "B1g", "relative_intensity": null, "raman_active": true, "kinetic_energy": "O 47%, Si 31%, Mg 23%"}, {"frequency_cm-1": 148, "symmetry": "B2u (∥ b)", "relative_intensity": 0, "raman_active": false, "kinetic_energy": "O 59%, Si 36%"}, {"frequency_cm-1": 155, "symmetry": "B3g", "relative_intensity": null, "raman_active": true, "kinetic_energy": "O 50%, Si 25%, Mg 25%"}, {"frequency_cm-1": 156, "symmetry": "Ag", "relative_intensity": null, "raman_active": true, "kinetic_energy": "O 80%"}, {"frequency_cm-1": 158, "symmetry": "B1g", "relative_intensity": null, "raman_active": true, "kinetic_energy": "O 71%, Si 25%"}, {"frequency_cm-1": 159, "symmetry": "Au", "relative_intensity": null, "raman_active": false, "kinetic_energy": "O 49%, Mg 46%"}, {"frequency_cm-1": 163, "symmetry": "B2g", "relative_intensity": null, "raman_active": true, "kinetic_energy": "O 49%, Mg 41%"}, {"frequency_cm-1": 163, "symmetry": "B3g", "relative_intensity": null, "raman_active": true, "kinetic_energy": "O 44%, Si 40%, Mg 16%"}, {"frequency_cm-1": 167, "symmetry": "Au", "relative_intensity": null, "raman_active": false, "kinetic_energy": "O 54%, Si 39%"}, {"frequency_cm-1": 168, "symmetry": "B1g", "relative_intensity": null, "raman_active": true, "kinetic_energy": "O 51%, Mg 36%"}, {"frequency_cm-1": 169, "symmetry": "B2g", "relative_intensity": null, "raman_active": true, "kinetic_energy": "O 58%, Si 36%"}, {"frequency_cm-1": 180, "symmetry": "B3u (∥ a)", "relative_intensity": 0, "raman_active": false, "kinetic_energy": "O 70%, Si 16%"}, {"frequency_cm-1": 185, "symmetry": "B3g", "relative_intensity": null, "raman_active": true, "kinetic_energy": "Mg 56%, O 41%"}, {"frequency_cm-1": 192, "symmetry": "B2u (∥ b)", "relative_intensity": 2, "raman_active": false, "kinetic_energy": "O 50%, Mg 33%, Si 17%"}, {"frequency_cm-1": 196, "symmetry": "Ag", "relative_intensity": null, "raman_active": true, "kinetic_energy": "O 66%, Si 21%"}, {"frequency_cm-1": 197, "symmetry": "B3u (∥ a)", "relative_intensity": 0, "raman_active": false, "kinetic_energy": "O 53%, Si 27%, Mg 21%"}, {"frequency_cm-1": 197, "symmetry": "B1g", "relative_intensity": null, "raman_active": true, "kinetic_energy": "O 48%, Mg 27%, Si 25%"}, {"frequency_cm-1": 198, "symmetry": "B1u (∥ c)", "relative_intensity": 0, "raman_active": false, "kinetic_energy": "O 41%, Mg 36%, Si 24%"}, {"frequency_cm-1": 199, "symmetry": "B3g", "relative_intensity": null, "raman_active": true, "kinetic_energy": "O 57%, Mg 31%"}, {"frequency_cm-1": 200, "symmetry": "Ag", "relative_intensity": null, "raman_active": true, "kinetic_energy": "O 46%, Mg 35%, Si 19%"}, {"frequency_cm-1": 205, "symmetry": "B2u (∥ b)", "relative_intensity": 2, "raman_active": false, "kinetic_energy": "O 55%, Mg 42%"}, {"frequency_cm-1": 209, "symmetry": "Ag", "relative_intensity": null, "raman_active": true, "kinetic_energy": "O 45%, Mg 35%, Si 20%"}, {"frequency_cm-1": 211, "symmetry": "B2g", "relative_intensity": null, "raman_active": true, "kinetic_energy": "Mg 67%, O 28%"}, {"frequency_cm-1": 214, "symmetry": "Au", "relative_intensity": null, "raman_active": false, "kinetic_energy": "Mg 56%, O 35%"}, {"frequency_cm-1": 220, "symmetry": "B1u (∥ c)", "relative_intensity": 4, "raman_active": false, "kinetic_energy": "Mg 58%, O 34%"}, {"frequency_cm-1": 223, "symmetry": "B1g", "relative_intensity": null, "raman_active": true, "kinetic_energy": "O 52%, Mg 40%"}, {"frequency_cm-1": 224, "symmetry": "B1u (∥ c)", "relative_intensity": 11, "raman_active": false, "kinetic_energy": "O 61%, Mg 33%"}, {"frequency_cm-1": 227, "symmetry": "B3g", "relative_intensity": null, "raman_active": true, "kinetic_energy": "Mg 62%, O 30%"}, {"frequency_cm-1": 230, "symmetry": "Au", "relative_intensity": null, "raman_active": false, "kinetic_energy": "Mg 54%, O 40%"}, {"frequency_cm-1": 230, "symmetry": "B3u (∥ a)", "relative_intensity": 0, "raman_active": false, "kinetic_energy": "O 52%, Mg 38%"}, {"frequency_cm-1": 236, "symmetry": "B2u (∥ b)", "relative_intensity": 0, "raman_active": false, "kinetic_energy": "Mg 48%, O 46%"}, {"frequency_cm-1": 237, "symmetry": "B1g", "relative_intensity": null, "raman_active": true, "kinetic_energy": "O 45%, Mg 36%, Si 19%"}, {"frequency_cm-1": 237, "symmetry": "B3u (∥ a)", "relative_intensity": 2, "raman_active": false, "kinetic_energy": "Mg 57%, O 30%"}, {"frequency_cm-1": 237, "symmetry": "B2g", "relative_intensity": null, "raman_active": true, "kinetic_energy": "Mg 54%, O 35%"}, {"frequency_cm-1": 241, "symmetry": "Ag", "relative_intensity": null, "raman_active": true, "kinetic_energy": "O 55%, Mg 23%, Si 22%"}, {"frequency_cm-1": 241, "symmetry": "B1u (∥ c)", "relative_intensity": 2, "raman_active": false, "kinetic_energy": "Mg 58%, O 37%"}, {"frequency_cm-1": 244, "symmetry": "B3g", "relative_intensity": null, "raman_active": true, "kinetic_energy": "Mg 59%, O 35%"}, {"frequency_cm-1": 248, "symmetry": "B2g", "relative_intensity": null, "raman_active": true, "kinetic_energy": "Mg 58%, O 37%"}, {"frequency_cm-1": 260, "symmetry": "Au", "relative_intensity": null, "raman_active": false, "kinetic_energy": "Mg 61%, O 33%"}, {"frequency_cm-1": 263, "symmetry": "Ag", "relative_intensity": null, "raman_active": true, "kinetic_energy": "Mg 58%, O 30%"}, {"frequency_cm-1": 263, "symmetry": "B1g", "relative_intensity": null, "raman_active": true, "kinetic_energy": "O 65%, Mg 18%, Si 17%"}, {"frequency_cm-1": 264, "symmetry": "B2u (∥ b)", "relative_intensity": 0, "raman_active": false, "kinetic_energy": "O 57%, Si 24%, Mg 18%"}, {"frequency_cm-1": 271, "symmetry": "B1u (∥ c)", "relative_intensity": 8, "raman_active": false, "kinetic_energy": "Mg 46%, O 43%"}, {"frequency_cm-1": 276, "symmetry": "Au", "relative_intensity": null, "raman_active": false, "kinetic_energy": "O 63%, Mg 25%"}, {"frequency_cm-1": 279, "symmetry": "Ag", "relative_intensity": null, "raman_active": true, "kinetic_energy": "O 57%, Mg 30%"}, {"frequency_cm-1": 282, "symmetry": "B3u (∥ a)", "relative_intensity": 0, "raman_active": false, "kinetic_energy": "O 56%, Mg 30%"}, {"frequency_cm-1": 282, "symmetry": "B2u (∥ b)", "relative_intensity": 0, "raman_active": false, "kinetic_energy": "O 55%, Si 26%, Mg 19%"}, {"frequency_cm-1": 287, "symmetry": "B3g", "relative_intensity": null, "raman_active": true, "kinetic_energy": "O 74%, Si 23%"}, {"frequency_cm-1": 289, "symmetry": "B2g", "relative_intensity": null, "raman_active": true, "kinetic_energy": "O 62%, Mg 24%"}, {"frequency_cm-1": 293, "symmetry": "Au", "relative_intensity": null, "raman_active": false, "kinetic_energy": "O 60%, Mg 27%"}, {"frequency_cm-1": 293, "symmetry": "B2u (∥ b)", "relative_intensity": 4, "raman_active": false, "kinetic_energy": "O 66%, Mg 20%"}, {"frequency_cm-1": 293, "symmetry": "B1g", "relative_intensity": null, "raman_active": true, "kinetic_energy": "O 49%, Mg 37%"}, {"frequency_cm-1": 295, "symmetry": "B1u (∥ c)", "relative_intensity": 2, "raman_active": false, "kinetic_energy": "O 56%, Mg 37%"}, {"frequency_cm-1": 298, "symmetry": "B3u (∥ a)", "relative_intensity": 0, "raman_active": false, "kinetic_energy": "O 55%, Mg 36%"}, {"frequency_cm-1": 300, "symmetry": "B1g", "relative_intensity": null, "raman_active": true, "kinetic_energy": "O 77%, Mg 16%"}, {"frequency_cm-1": 301, "symmetry": "B3g", "relative_intensity": null, "raman_active": true, "kinetic_energy": "O 64%, Mg 27%"}, {"frequency_cm-1": 303, "symmetry": "B2u (∥ b)", "relative_intensity": 5, "raman_active": false, "kinetic_energy": "Mg 47%, O 43%"}, {"frequency_cm-1": 304, "symmetry": "Ag", "relative_intensity": null, "raman_active": true, "kinetic_energy": "Mg 45%, O 44%"}, {"frequency_cm-1": 306, "symmetry": "B3u (∥ a)", "relative_intensity": 0, "raman_active": false, "kinetic_energy": "O 69%, Mg 20%"}, {"frequency_cm-1": 306, "symmetry": "B2g", "relative_intensity": null, "raman_active": true, "kinetic_energy": "O 78%"}, {"frequency_cm-1": 311, "symmetry": "B3g", "relative_intensity": null, "raman_active": true, "kinetic_energy": "O 56%, Mg 31%"}, {"frequency_cm-1": 311, "symmetry": "B2g", "relative_intensity": null, "raman_active": true, "kinetic_energy": "O 64%, Mg 24%"}, {"frequency_cm-1": 317, "symmetry": "B1g", "relative_intensity": null, "raman_active": true, "kinetic_energy": "Mg 51%, O 40%"}, {"frequency_cm-1": 318, "symmetry": "B2u (∥ b)", "relative_intensity": 18, "raman_active": false, "kinetic_energy": "O 47%, Mg 43%"}, {"frequency_cm-1": 324, "symmetry": "Au", "relative_intensity": null, "raman_active": false, "kinetic_energy": "Mg 57%, O 36%"}, {"frequency_cm-1": 326, "symmetry": "Ag", "relative_intensity": null, "raman_active": true, "kinetic_energy": "Mg 50%, O 38%"}, {"frequency_cm-1": 326, "symmetry": "B2u (∥ b)", "relative_intensity": 25, "raman_active": false, "kinetic_energy": "O 71%, Mg 25%"}, {"frequency_cm-1": 328, "symmetry": "B3u (∥ a)", "relative_intensity": 0, "raman_active": false, "kinetic_energy": "Mg 50%, O 39%"}, {"frequency_cm-1": 333, "symmetry": "B1g", "relative_intensity": null, "raman_active": true, "kinetic_energy": "Mg 59%, O 36%"}, {"frequency_cm-1": 335, "symmetry": "Au", "relative_intensity": null, "raman_active": false, "kinetic_energy": "O 82%, Si 15%"}, {"frequency_cm-1": 336, "symmetry": "B1u (∥ c)", "relative_intensity": 0, "raman_active": false, "kinetic_energy": "O 86%"}, {"frequency_cm-1": 336, "symmetry": "Ag", "relative_intensity": null, "raman_active": true, "kinetic_energy": "Mg 47%, O 46%"}, {"frequency_cm-1": 340, "symmetry": "B2g", "relative_intensity": null, "raman_active": true, "kinetic_energy": "Mg 67%, O 26%"}, {"frequency_cm-1": 342, "symmetry": "B3g", "relative_intensity": null, "raman_active": true, "kinetic_energy": "Mg 56%, O 40%"}, {"frequency_cm-1": 347, "symmetry": "B1u (∥ c)", "relative_intensity": 2, "raman_active": false, "kinetic_energy": "O 52%, Mg 43%"}, {"frequency_cm-1": 348, "symmetry": "Ag", "relative_intensity": null, "raman_active": true, "kinetic_energy": "O 75%, Mg 22%"}, {"frequency_cm-1": 349, "symmetry": "B3u (∥ a)", "relative_intensity": 0, "raman_active": false, "kinetic_energy": "O 50%, Mg 43%"}, {"frequency_cm-1": 350, "symmetry": "Au", "relative_intensity": null, "raman_active": false, "kinetic_energy": "O 53%, Mg 44%"}, {"frequency_cm-1": 351, "symmetry": "B2u (∥ b)", "relative_intensity": 8, "raman_active": false, "kinetic_energy": "O 56%, Mg 41%"}, {"frequency_cm-1": 352, "symmetry": "B1u (∥ c)", "relative_intensity": 15, "raman_active": false, "kinetic_energy": "O 50%, Mg 45%"}, {"frequency_cm-1": 353, "symmetry": "B3g", "relative_intensity": null, "raman_active": true, "kinetic_energy": "O 54%, Mg 40%"}, {"frequency_cm-1": 354, "symmetry": "B3u (∥ a)", "relative_intensity": 1, "raman_active": false, "kinetic_energy": "O 45%, Mg 40%, Si 15%"}, {"frequency_cm-1": 364, "symmetry": "B2g", "relative_intensity": null, "raman_active": true, "kinetic_energy": "O 62%, Mg 33%"}, {"frequency_cm-1": 364, "symmetry": "B1g", "relative_intensity": null, "raman_active": true, "kinetic_energy": "O 79%, Mg 17%"}, {"frequency_cm-1": 370, "symmetry": "B2u (∥ b)", "relative_intensity": 2, "raman_active": false, "kinetic_energy": "O 62%, Mg 29%"}, {"frequency_cm-1": 376, "symmetry": "B3g", "relative_intensity": null, "raman_active": true, "kinetic_energy": "O 43%, Mg 34%, Si 23%"}, {"frequency_cm-1": 376, "symmetry": "Au", "relative_intensity": null, "raman_active": false, "kinetic_energy": "O 81%"}, {"frequency_cm-1": 379, "symmetry": "B1u (∥ c)", "relative_intensity": 0, "raman_active": false, "kinetic_energy": "O 61%, Mg 28%"}, {"frequency_cm-1": 385, "symmetry": "B2g", "relative_intensity": null, "raman_active": true, "kinetic_energy": "O 84%"}, {"frequency_cm-1": 387, "symmetry": "B1g", "relative_intensity": null, "raman_active": true, "kinetic_energy": "O 56%, Si 25%, Mg 19%"}, {"frequency_cm-1": 388, "symmetry": "Ag", "relative_intensity": null, "raman_active": true, "kinetic_energy": "O 66%, Mg 30%"}, {"frequency_cm-1": 389, "symmetry": "Au", "relative_intensity": null, "raman_active": false, "kinetic_energy": "O 50%, Mg 35%"}, {"frequency_cm-1": 389, "symmetry": "B3g", "relative_intensity": null, "raman_active": true, "kinetic_energy": "O 72%"}, {"frequency_cm-1": 390, "symmetry": "B3u (∥ a)", "relative_intensity": 0, "raman_active": false, "kinetic_energy": "O 67%, Mg 25%"}, {"frequency_cm-1": 397, "symmetry": "B2g", "relative_intensity": null, "raman_active": true, "kinetic_energy": "O 67%, Si 18%"}, {"frequency_cm-1": 399, "symmetry": "B1u (∥ c)", "relative_intensity": 0, "raman_active": false, "kinetic_energy": "O 82%"}, {"frequency_cm-1": 403, "symmetry": "B3g", "relative_intensity": null, "raman_active": true, "kinetic_energy": "O 74%, Mg 15%"}, {"frequency_cm-1": 405, "symmetry": "Ag", "relative_intensity": null, "raman_active": true, "kinetic_energy": "O 65%, Mg 28%"}, {"frequency_cm-1": 406, "symmetry": "B2u (∥ b)", "relative_intensity": 0, "raman_active": false, "kinetic_energy": "O 74%, Mg 22%"}, {"frequency_cm-1": 407, "symmetry": "B1g", "relative_intensity": null, "raman_active": true, "kinetic_energy": "O 61%, Mg 34%"}, {"frequency_cm-1": 407, "symmetry": "B3u (∥ a)", "relative_intensity": 21, "raman_active": false, "kinetic_energy": "O 65%, Mg 24%"}, {"frequency_cm-1": 410, "symmetry": "B2g", "relative_intensity": null, "raman_active": true, "kinetic_energy": "O 57%, Mg 30%"}, {"frequency_cm-1": 412, "symmetry": "Au", "relative_intensity": null, "raman_active": false, "kinetic_energy": "O 74%"}, {"frequency_cm-1": 412, "symmetry": "B1u (∥ c)", "relative_intensity": 0, "raman_active": false, "kinetic_energy": "O 52%, Mg 25%, Si 23%"}, {"frequency_cm-1": 421, "symmetry": "B3g", "relative_intensity": null, "raman_active": true, "kinetic_energy": "O 85%"}, {"frequency_cm-1": 421, "symmetry": "B2u (∥ b)", "relative_intensity": 6, "raman_active": false, "kinetic_energy": "O 43%, Mg 37%, Si 20%"}, {"frequency_cm-1": 423, "symmetry": "B2g", "relative_intensity": null, "raman_active": true, "kinetic_energy": "O 56%, Si 31%"}, {"frequency_cm-1": 424, "symmetry": "Ag", "relative_intensity": null, "raman_active": true, "kinetic_energy": "O 59%, Mg 30%"}, {"frequency_cm-1": 425, "symmetry": "B1g", "relative_intensity": null, "raman_active": true, "kinetic_energy": "O 77%, Mg 20%"}, {"frequency_cm-1": 429, "symmetry": "B3u (∥ a)", "relative_intensity": 0, "raman_active": false, "kinetic_energy": "O 77%, Mg 18%"}, {"frequency_cm-1": 432, "symmetry": "Au", "relative_intensity": null, "raman_active": false, "kinetic_energy": "O 59%, Si 27%"}, {"frequency_cm-1": 434, "symmetry": "B1u (∥ c)", "relative_intensity": 0, "raman_active": false, "kinetic_energy": "O 62%, Si 29%"}, {"frequency_cm-1": 436, "symmetry": "B2u (∥ b)", "relative_intensity": 4, "raman_active": false, "kinetic_energy": "O 55%, Mg 35%"}, {"frequency_cm-1": 445, "symmetry": "B1g", "relative_intensity": null, "raman_active": true, "kinetic_energy": "Mg 51%, O 37%"}, {"frequency_cm-1": 446, "symmetry": "Au", "relative_intensity": null, "raman_active": false, "kinetic_energy": "O 59%, Mg 31%"}, {"frequency_cm-1": 448, "symmetry": "B2g", "relative_intensity": null, "raman_active": true, "kinetic_energy": "O 51%, Mg 34%"}, {"frequency_cm-1": 448, "symmetry": "Ag", "relative_intensity": null, "raman_active": true, "kinetic_energy": "O 65%, Mg 21%"}, {"frequency_cm-1": 450, "symmetry": "B2u (∥ b)", "relative_intensity": 4, "raman_active": false, "kinetic_energy": "O 52%, Mg 37%"}, {"frequency_cm-1": 455, "symmetry": "B3g", "relative_intensity": null, "raman_active": true, "kinetic_energy": "O 63%, Si 27%"}, {"frequency_cm-1": 457, "symmetry": "B3u (∥ a)", "relative_intensity": 6, "raman_active": false, "kinetic_energy": "O 50%, Mg 32%, Si 18%"}, {"frequency_cm-1": 462, "symmetry": "Ag", "relative_intensity": null, "raman_active": true, "kinetic_energy": "O 72%, Mg 25%"}, {"frequency_cm-1": 462, "symmetry": "B3g", "relative_intensity": null, "raman_active": true, "kinetic_energy": "O 72%, Mg 24%"}, {"frequency_cm-1": 463, "symmetry": "B1u (∥ c)", "relative_intensity": 13, "raman_active": false, "kinetic_energy": "Mg 46%, O 39%, Si 15%"}, {"frequency_cm-1": 464, "symmetry": "B3u (∥ a)", "relative_intensity": 21, "raman_active": false, "kinetic_energy": "O 65%, Mg 26%"}, {"frequency_cm-1": 469, "symmetry": "B1g", "relative_intensity": null, "raman_active": true, "kinetic_energy": "O 55%, Mg 36%"}, {"frequency_cm-1": 472, "symmetry": "B2g", "relative_intensity": null, "raman_active": true, "kinetic_energy": "O 78%, Mg 15%"}, {"frequency_cm-1": 473, "symmetry": "Au", "relative_intensity": null, "raman_active": false, "kinetic_energy": "O 60%, Mg 27%"}, {"frequency_cm-1": 474, "symmetry": "B1u (∥ c)", "relative_intensity": 44, "raman_active": false, "kinetic_energy": "O 68%, Si 19%"}, {"frequency_cm-1": 477, "symmetry": "Ag", "relative_intensity": null, "raman_active": true, "kinetic_energy": "O 72%, Si 16%"}, {"frequency_cm-1": 477, "symmetry": "B3u (∥ a)", "relative_intensity": 0, "raman_active": false, "kinetic_energy": "O 70%, Mg 21%"}, {"frequency_cm-1": 477, "symmetry": "B2g", "relative_intensity": null, "raman_active": true, "kinetic_energy": "O 70%, Si 17%"}, {"frequency_cm-1": 481, "symmetry": "B1u (∥ c)", "relative_intensity": 0, "raman_active": false, "kinetic_energy": "O 67%, Mg 24%"}, {"frequency_cm-1": 486, "symmetry": "B1u (∥ c)", "relative_intensity": 1, "raman_active": false, "kinetic_energy": "O 63%, Si 26%"}, {"frequency_cm-1": 490, "symmetry": "B3g", "relative_intensity": null, "raman_active": true, "kinetic_energy": "O 46%, Mg 35%, Si 19%"}, {"frequency_cm-1": 490, "symmetry": "Au", "relative_intensity": null, "raman_active": false, "kinetic_energy": "O 61%, Mg 24%, Si 15%"}, {"frequency_cm-1": 493, "symmetry": "B2g", "relative_intensity": null, "raman_active": true, "kinetic_energy": "O 55%, Si 25%, Mg 20%"}, {"frequency_cm-1": 500, "symmetry": "Au", "relative_intensity": null, "raman_active": false, "kinetic_energy": "O 72%, Mg 18%"}, {"frequency_cm-1": 504, "symmetry": "B2u (∥ b)", "relative_intensity": 0, "raman_active": false, "kinetic_energy": "O 69%, Si 22%"}, {"frequency_cm-1": 504, "symmetry": "B3u (∥ a)", "relative_intensity": 76, "raman_active": false, "kinetic_energy": "O 74%, Si 18%"}, {"frequency_cm-1": 507, "symmetry": "B1u (∥ c)", "relative_intensity": 0, "raman_active": false, "kinetic_energy": "O 74%, Mg 24%"}, {"frequency_cm-1": 515, "symmetry": "B1g", "relative_intensity": null, "raman_active": true, "kinetic_energy": "O 71%, Si 25%"}, {"frequency_cm-1": 519, "symmetry": "B3g", "relative_intensity": null, "raman_active": true, "kinetic_energy": "O 81%"}, {"frequency_cm-1": 523, "symmetry": "B2g", "relative_intensity": null, "raman_active": true, "kinetic_energy": "O 75%, Mg 22%"}, {"frequency_cm-1": 524, "symmetry": "B2u (∥ b)", "relative_intensity": 3, "raman_active": false, "kinetic_energy": "O 80%"}, {"frequency_cm-1": 528, "symmetry": "Ag", "relative_intensity": null, "raman_active": true, "kinetic_energy": "O 71%, Si 24%"}, {"frequency_cm-1": 530, "symmetry": "B3g", "relative_intensity": null, "raman_active": true, "kinetic_energy": "O 85%"}, {"frequency_cm-1": 531, "symmetry": "Au", "relative_intensity": null, "raman_active": false, "kinetic_energy": "O 90%"}, {"frequency_cm-1": 532, "symmetry": "B1g", "relative_intensity": null, "raman_active": true, "kinetic_energy": "O 76%, Si 18%"}, {"frequency_cm-1": 536, "symmetry": "B3u (∥ a)", "relative_intensity": 10, "raman_active": false, "kinetic_energy": "O 54%, Si 39%"}, {"frequency_cm-1": 542, "symmetry": "Ag", "relative_intensity": null, "raman_active": true, "kinetic_energy": "O 56%, Si 33%"}, {"frequency_cm-1": 543, "symmetry": "B2u (∥ b)", "relative_intensity": 2, "raman_active": false, "kinetic_energy": "O 64%, Si 31%"}, {"frequency_cm-1": 543, "symmetry": "B1g", "relative_intensity": null, "raman_active": true, "kinetic_energy": "O 61%, Si 32%"}, {"frequency_cm-1": 548, "symmetry": "B1u (∥ c)", "relative_intensity": 2, "raman_active": false, "kinetic_energy": "O 88%"}, {"frequency_cm-1": 549, "symmetry": "B2g", "relative_intensity": null, "raman_active": true, "kinetic_energy": "O 88%"}, {"frequency_cm-1": 553, "symmetry": "Ag", "relative_intensity": null, "raman_active": true, "kinetic_energy": "O 58%, Si 28%"}, {"frequency_cm-1": 556, "symmetry": "B2u (∥ b)", "relative_intensity": 8, "raman_active": false, "kinetic_energy": "O 58%, Si 24%, Mg 18%"}, {"frequency_cm-1": 557, "symmetry": "B1g", "relative_intensity": null, "raman_active": true, "kinetic_energy": "O 57%, Mg 22%, Si 21%"}, {"frequency_cm-1": 563, "symmetry": "B1u (∥ c)", "relative_intensity": 2, "raman_active": false, "kinetic_energy": "O 78%, Si 19%"}, {"frequency_cm-1": 564, "symmetry": "Au", "relative_intensity": null, "raman_active": false, "kinetic_energy": "O 77%, Si 19%"}, {"frequency_cm-1": 570, "symmetry": "B3u (∥ a)", "relative_intensity": 2, "raman_active": false, "kinetic_energy": "O 59%, Si 22%, Mg 20%"}, {"frequency_cm-1": 579, "symmetry": "B3g", "relative_intensity": null, "raman_active": true, "kinetic_energy": "O 66%, Si 21%"}, {"frequency_cm-1": 579, "symmetry": "Au", "relative_intensity": null, "raman_active": false, "kinetic_energy": "O 68%, Si 21%"}, {"frequency_cm-1": 593, "symmetry": "B2g", "relative_intensity": null, "raman_active": true, "kinetic_energy": "O 73%, Si 19%"}, {"frequency_cm-1": 593, "symmetry": "B3g", "relative_intensity": null, "raman_active": true, "kinetic_energy": "O 74%, Si 19%"}, {"frequency_cm-1": 644, "symmetry": "B2u (∥ b)", "relative_intensity": 7, "raman_active": false, "kinetic_energy": "O 60%, Si 33%"}, {"frequency_cm-1": 653, "symmetry": "B3u (∥ a)", "relative_intensity": 2, "raman_active": false, "kinetic_energy": "O 68%, Si 30%"}, {"frequency_cm-1": 655, "symmetry": "B1g", "relative_intensity": null, "raman_active": true, "kinetic_energy": "O 60%, Si 33%"}, {"frequency_cm-1": 662, "symmetry": "Ag", "relative_intensity": null, "raman_active": true, "kinetic_energy": "O 57%, Si 34%"}, {"frequency_cm-1": 676, "symmetry": "B2u (∥ b)", "relative_intensity": 0, "raman_active": false, "kinetic_energy": "O 75%, Si 24%"}, {"frequency_cm-1": 680, "symmetry": "B1g", "relative_intensity": null, "raman_active": true, "kinetic_energy": "O 70%, Si 25%"}, {"frequency_cm-1": 685, "symmetry": "Ag", "relative_intensity": null, "raman_active": true, "kinetic_energy": "O 61%, Si 31%"}, {"frequency_cm-1": 690, "symmetry": "B3u (∥ a)", "relative_intensity": 5, "raman_active": false, "kinetic_energy": "O 62%, Si 29%"}, {"frequency_cm-1": 724, "symmetry": "Au", "relative_intensity": null, "raman_active": false, "kinetic_energy": "Si 78%, O 21%", "motion": "stretches Si–O"}, {"frequency_cm-1": 726, "symmetry": "B1u (∥ c)", "relative_intensity": 6, "raman_active": false, "kinetic_energy": "Si 76%, O 23%", "motion": "stretches Si–O"}, {"frequency_cm-1": 730, "symmetry": "B3g", "relative_intensity": null, "raman_active": true, "kinetic_energy": "Si 77%, O 22%", "motion": "stretches Si–O"}, {"frequency_cm-1": 737, "symmetry": "Au", "relative_intensity": null, "raman_active": false, "kinetic_energy": "Si 73%, O 25%", "motion": "stretches Si–O"}, {"frequency_cm-1": 739, "symmetry": "B2g", "relative_intensity": null, "raman_active": true, "kinetic_energy": "Si 77%, O 22%", "motion": "stretches Si–O"}, {"frequency_cm-1": 745, "symmetry": "B1u (∥ c)", "relative_intensity": 2, "raman_active": false, "kinetic_energy": "Si 75%, O 24%", "motion": "stretches Si–O"}, {"frequency_cm-1": 751, "symmetry": "B3g", "relative_intensity": null, "raman_active": true, "kinetic_energy": "Si 69%, O 30%", "motion": "stretches Si–O"}, {"frequency_cm-1": 753, "symmetry": "B2g", "relative_intensity": null, "raman_active": true, "kinetic_energy": "Si 70%, O 29%", "motion": "stretches Si–O"}, {"frequency_cm-1": 853, "symmetry": "B2u (∥ b)", "relative_intensity": 0, "raman_active": false, "kinetic_energy": "O 78%, Si 22%", "motion": "stretches Si–O"}, {"frequency_cm-1": 853, "symmetry": "B3u (∥ a)", "relative_intensity": 57, "raman_active": false, "kinetic_energy": "O 78%, Si 22%", "motion": "stretches Si–O"}, {"frequency_cm-1": 854, "symmetry": "B1g", "relative_intensity": null, "raman_active": true, "kinetic_energy": "O 78%, Si 22%", "motion": "stretches Si–O"}, {"frequency_cm-1": 854, "symmetry": "Ag", "relative_intensity": null, "raman_active": true, "kinetic_energy": "O 78%, Si 22%", "motion": "stretches Si–O"}, {"frequency_cm-1": 890, "symmetry": "B1u (∥ c)", "relative_intensity": 44, "raman_active": false, "kinetic_energy": "O 71%, Si 29%", "motion": "stretches Si–O"}, {"frequency_cm-1": 892, "symmetry": "B3g", "relative_intensity": null, "raman_active": true, "kinetic_energy": "O 78%, Si 21%", "motion": "stretches Si–O"}, {"frequency_cm-1": 892, "symmetry": "Au", "relative_intensity": null, "raman_active": false, "kinetic_energy": "O 69%, Si 31%", "motion": "stretches Si–O"}, {"frequency_cm-1": 899, "symmetry": "B2g", "relative_intensity": null, "raman_active": true, "kinetic_energy": "O 80%, Si 20%", "motion": "stretches Si–O"}, {"frequency_cm-1": 906, "symmetry": "B1u (∥ c)", "relative_intensity": 1, "raman_active": false, "kinetic_energy": "O 95%", "motion": "stretches Si–O"}, {"frequency_cm-1": 906, "symmetry": "Au", "relative_intensity": null, "raman_active": false, "kinetic_energy": "O 96%", "motion": "stretches Si–O"}, {"frequency_cm-1": 912, "symmetry": "B2g", "relative_intensity": null, "raman_active": true, "kinetic_energy": "O 81%, Si 19%", "motion": "stretches Si–O"}, {"frequency_cm-1": 914, "symmetry": "Au", "relative_intensity": null, "raman_active": false, "kinetic_energy": "O 81%, Si 18%", "motion": "stretches Si–O"}, {"frequency_cm-1": 916, "symmetry": "B1u (∥ c)", "relative_intensity": 6, "raman_active": false, "kinetic_energy": "O 81%, Si 18%", "motion": "stretches Si–O"}, {"frequency_cm-1": 919, "symmetry": "B3g", "relative_intensity": null, "raman_active": true, "kinetic_energy": "O 88%", "motion": "stretches Si–O"}, {"frequency_cm-1": 927, "symmetry": "Ag", "relative_intensity": null, "raman_active": true, "kinetic_energy": "O 78%, Si 21%", "motion": "stretches Si–O"}, {"frequency_cm-1": 928, "symmetry": "B2g", "relative_intensity": null, "raman_active": true, "kinetic_energy": "O 81%, Si 18%", "motion": "stretches Si–O"}, {"frequency_cm-1": 929, "symmetry": "B3u (∥ a)", "relative_intensity": 55, "raman_active": false, "kinetic_energy": "O 79%, Si 21%", "motion": "stretches Si–O"}, {"frequency_cm-1": 932, "symmetry": "B1g", "relative_intensity": null, "raman_active": true, "kinetic_energy": "O 79%, Si 21%", "motion": "stretches Si–O"}, {"frequency_cm-1": 932, "symmetry": "B3g", "relative_intensity": null, "raman_active": true, "kinetic_energy": "O 76%, Si 23%", "motion": "stretches Si–O"}, {"frequency_cm-1": 933, "symmetry": "B2u (∥ b)", "relative_intensity": 3, "raman_active": false, "kinetic_energy": "O 79%, Si 21%", "motion": "stretches Si–O"}, {"frequency_cm-1": 934, "symmetry": "Ag", "relative_intensity": null, "raman_active": true, "kinetic_energy": "O 72%, Si 27%", "motion": "stretches Si–O"}, {"frequency_cm-1": 935, "symmetry": "B2u (∥ b)", "relative_intensity": 100, "raman_active": false, "kinetic_energy": "O 66%, Si 33%", "motion": "stretches Si–O"}, {"frequency_cm-1": 958, "symmetry": "B1g", "relative_intensity": null, "raman_active": true, "kinetic_energy": "O 71%, Si 28%", "motion": "stretches Si–O"}, {"frequency_cm-1": 973, "symmetry": "B3u (∥ a)", "relative_intensity": 3, "raman_active": false, "kinetic_energy": "O 70%, Si 29%", "motion": "stretches Si–O"}, {"frequency_cm-1": 1003, "symmetry": "B3u (∥ a)", "relative_intensity": 2, "raman_active": false, "kinetic_energy": "O 65%, Si 33%", "motion": "stretches Si–O"}, {"frequency_cm-1": 1009, "symmetry": "B2u (∥ b)", "relative_intensity": 7, "raman_active": false, "kinetic_energy": "O 66%, Si 33%", "motion": "stretches Si–O"}, {"frequency_cm-1": 1010, "symmetry": "Ag", "relative_intensity": null, "raman_active": true, "kinetic_energy": "O 64%, Si 36%", "motion": "stretches Si–O"}, {"frequency_cm-1": 1013, "symmetry": "B1u (∥ c)", "relative_intensity": 18, "raman_active": false, "kinetic_energy": "O 76%, Si 24%", "motion": "stretches Si–O"}, {"frequency_cm-1": 1015, "symmetry": "B2g", "relative_intensity": null, "raman_active": true, "kinetic_energy": "O 86%", "motion": "stretches Si–O"}, {"frequency_cm-1": 1020, "symmetry": "B1g", "relative_intensity": null, "raman_active": true, "kinetic_energy": "O 67%, Si 32%", "motion": "stretches Si–O"}, {"frequency_cm-1": 1022, "symmetry": "B1u (∥ c)", "relative_intensity": 6, "raman_active": false, "kinetic_energy": "O 70%, Si 30%", "motion": "stretches Si–O"}, {"frequency_cm-1": 1025, "symmetry": "Au", "relative_intensity": null, "raman_active": false, "kinetic_energy": "O 77%, Si 23%", "motion": "stretches Si–O"}, {"frequency_cm-1": 1026, "symmetry": "B3g", "relative_intensity": null, "raman_active": true, "kinetic_energy": "O 76%, Si 23%", "motion": "stretches Si–O"}, {"frequency_cm-1": 1031, "symmetry": "B2g", "relative_intensity": null, "raman_active": true, "kinetic_energy": "O 59%, Si 41%", "motion": "stretches Si–O"}, {"frequency_cm-1": 1033, "symmetry": "Ag", "relative_intensity": null, "raman_active": true, "kinetic_energy": "O 63%, Si 37%", "motion": "stretches Si–O"}, {"frequency_cm-1": 1034, "symmetry": "B1g", "relative_intensity": null, "raman_active": true, "kinetic_energy": "O 61%, Si 38%", "motion": "stretches Si–O"}, {"frequency_cm-1": 1039, "symmetry": "Au", "relative_intensity": null, "raman_active": false, "kinetic_energy": "O 63%, Si 36%", "motion": "stretches Si–O"}, {"frequency_cm-1": 1043, "symmetry": "B3u (∥ a)", "relative_intensity": 2, "raman_active": false, "kinetic_energy": "O 63%, Si 37%", "motion": "stretches Si–O"}, {"frequency_cm-1": 1044, "symmetry": "Ag", "relative_intensity": null, "raman_active": true, "kinetic_energy": "O 63%, Si 37%", "motion": "stretches Si–O"}, {"frequency_cm-1": 1047, "symmetry": "B3g", "relative_intensity": null, "raman_active": true, "kinetic_energy": "O 61%, Si 39%", "motion": "stretches Si–O"}, {"frequency_cm-1": 1053, "symmetry": "B2u (∥ b)", "relative_intensity": 38, "raman_active": false, "kinetic_energy": "O 61%, Si 39%", "motion": "stretches Si–O"}, {"frequency_cm-1": 1063, "symmetry": "B3g", "relative_intensity": null, "raman_active": true, "kinetic_energy": "O 60%, Si 39%", "motion": "stretches Si–O"}, {"frequency_cm-1": 1065, "symmetry": "B2g", "relative_intensity": null, "raman_active": true, "kinetic_energy": "O 59%, Si 41%", "motion": "stretches Si–O"}, {"frequency_cm-1": 1071, "symmetry": "Au", "relative_intensity": null, "raman_active": false, "kinetic_energy": "O 60%, Si 40%", "motion": "stretches Si–O"}, {"frequency_cm-1": 1071, "symmetry": "B1u (∥ c)", "relative_intensity": 55, "raman_active": false, "kinetic_energy": "O 60%, Si 40%", "motion": "stretches Si–O"}, {"frequency_cm-1": 1131, "symmetry": "B3u (∥ a)", "relative_intensity": 4, "raman_active": false, "kinetic_energy": "O 56%, Si 43%", "motion": "stretches Si–O"}, {"frequency_cm-1": 1147, "symmetry": "B1g", "relative_intensity": null, "raman_active": true, "kinetic_energy": "O 56%, Si 44%", "motion": "stretches Si–O"}, {"frequency_cm-1": 1151, "symmetry": "B2u (∥ b)", "relative_intensity": 0, "raman_active": false, "kinetic_energy": "O 57%, Si 42%", "motion": "stretches Si–O"}]}, "ground_state": {"method": "r²SCAN", "program": "dft", "energy_above_hull_meV_per_atom": 0, "magnetic_order": "none"}, "notes_on_the_results": {"notes": ["The Born charges, as means over directions and each element's atoms, are 2.13 for Mg, 3.15 for Si and −1.76 for O. A line's dipole needn't follow from the mean Born charges, since their principal values run from −2.71 to −1.17 for O."]}, "run_times": {"this_property": ["r²SCAN DFPT Γ-point phonons, permittivity and Born charges with their ground state (80 atoms, 12 k-points, further k-points of its own for the field's response): 6.1 min on 16 vCPUs (AMD EPYC)."]}}